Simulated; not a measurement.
{"formula": "C4H6HgN8S2", "space_group": "P2_1/c", "property": "spin–orbit splittings at the band edges", "method": {"name": "r²SCAN with spin–orbit coupling", "program": "dft", "known_error": "In our tests on 11 semiconductors with no atom heavier than tellurium, r²SCAN's split-off energies were typically 5% under the measured ones (in Carrier and Wei, arXiv:cond-mat/0403409), while its gaps are usually too narrow, and its spin splittings have had only one test against measurement (Sakano et al., arXiv:1205.3005)."}, "notes": ["The bands, and so the gap, were made self-consistent with spin–orbit coupling, with no atom moved.", "The crystal has an inversion, which with time reversal keeps every level twofold, so no band's spins are split.", "Coordinates of k are in the reciprocal axes of the conventional cell.", "The remaining notes are on the crystal's structure and ground state.", "In a crystal of molecules, the gap in r²SCAN+rVV10 was typically 35 to 45% narrower than by G₀W₀ in our tests."], "structure": {"cell": {"a": 11.7, "b": 5.46, "c": 7.601, "beta": 94.17}, "sites": [["Hg", "2a", 0, 0, 0], ["C", "4e", 0.2049, 0.0131, 0.3188], ["C", "4e", 0.3964, 0.1981, 0.258], ["N", "4e", 0.175, 0.6864, 0.9053], ["N", "4e", 0.2729, 0.7105, 0.4725], ["N", "4e", 0.3202, 0.029, 0.3378], ["N", "4e", 0.361, 0.6624, 0.9335], ["H", "4e", 0.3602, 0.1186, 0.7601], ["H", "4e", 0.4061, 0.1418, 0.1222], ["H", "4e", 0.4787, 0.3076, 0.8345], ["S", "4e", 0.1201, 0.2322, 0.2103]], "relaxed_in": "r²SCAN+rVV10", "starting_structure": "a measured one from the Crystallography Open Database"}, "values": {"r²SCAN_gap_without_the_coupling_eV": 2.95, "r²SCAN_gap_with_the_coupling_eV": 2.94, "valence_top_at": "zone-boundary point k = (0.5, 0, 0)", "conduction_bottom_at": "near k = (0, 0.17, 0)", "valence_spin_splitting_meV": 0, "valence_spin_splitting_coefficient_α_eV_Å": 0, "conduction_spin_splitting_meV": 0, "conduction_spin_splitting_coefficient_α_eV_Å": 0}, "ground_state": {"method": "r²SCAN+rVV10", "program": "dft", "energy_above_hull_meV_per_atom": 309, "magnetic_order": "none"}, "notes_on_the_results": {"notes": ["Without the coupling, neither edge is a threefold level that lies clear of the other bands, so no split-off energy is given.", "The remaining notes are on the crystal's structure and ground state.", "Its volume ends 5% smaller than in the measured structure from which it began. The calculation leaves out thermal and zero-point expansion."]}, "run_times": {"this_property": ["r²SCAN single point (42 atoms, 24 k-points): 15 s on 4 vCPUs (Intel Xeon).", "r²SCAN single point (42 atoms, 80 k-points): 27 s on 16 vCPUs (Intel Xeon).", "r²SCAN single point with band energies, 2 runs (42 atoms, 24 k-points): 13 s (bands at 29 k-points) and 42 s (bands at 72 k-points) on 16 vCPUs (Intel Xeon).", "r²SCAN+SOC single point with band energies (42 atoms, 24 k-points, with a search for the band edges over many further k-points): 36 s on 16 vCPUs (Intel Xeon).", "Together these used 32 vCPU-minutes."]}}